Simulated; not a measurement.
{"formula": "LiZnP", "space_group": "F-43m", "property": "relaxed structure and ground state", "method": {"name": "BEEF-vdW", "program": "VASP 6.6.1", "in_general": "The crystal is relaxed with density functional theory in VASP, a plane-wave PAW code, using BEEF-vdW, a nonlocal van der Waals functional that was trained on molecules, solids and surfaces, with spin. DFT starts from a learned potential's guess (PET-MAD or PET-OMat) where that lies near the starting structure, and from the starting structure too where the guess goes far. A few collinear magnetic orders are tried wherever a moment survives, and the relaxation keeps the starting symmetry unless such an order lowers it. All this is at 0 K, for perfectly ordered crystals, without zero-point energy, spin–orbit coupling or a Hubbard U. VASP gives the energies, forces and stresses, and our own optimiser moves the atoms and the cell, with the stress corrected for the finite cutoff."}, "structure": {"cell": {"a": 5.77}, "sites": [["Li", "4a", 0, 0, 0], ["Zn", "4b", 0.5, 0.5, 0.5], ["P", "4c", 0.25, 0.25, 0.25]], "relaxed_in": "BEEF-vdW", "starting_structure": "a measured one from the Crystallography Open Database", "before_relaxation": {"space_group": "F-43m", "cell": {"a": 5.779}, "sites": [["Li", "4a", 0, 0, 0], ["Zn", "4b", 0.5, 0.5, 0.5], ["P", "4c", 0.25, 0.25, 0.25]]}}, "values": {"volume_Å3_per_atom": 16.01, "density_g_per_cm3": 3.57, "formation_energy_eV_per_atom": -0.574, "band_gap_eV": 1.57, "least_direct_gap_eV": 1.57, "magnetic_order": "none"}, "measured": ["Measured at an unlisted temperature: a = 5.779 Å (Monatshefte für Chemie 80, 734, 1949; COD 1538772). The relaxed volume is 0.5% smaller."], "notes_on_the_results": {"notes": ["Relaxed LiZnP: space group F-43m, 3 atoms in the primitive cell, 16.01 Å³ per atom, 3.57 g/cm³", "Neighbours: Li has 4 P at 2.50 Å and 6 Zn at 2.88 Å [LiP₄ tetrahedron]. Zn has 4 P at 2.50 Å and 6 Li at 2.88 Å [ZnP₄ tetrahedron]. P has 4 Li at 2.50 Å and 4 Zn at 2.50 Å [PLi₄Zn₄ cube].", "Formation energy: −0.574 eV per atom, from bcc Li (space group Im-3m), hcp Zn (space group P6_3/mmc) and black P (space group Cmce; measured enthalpies start from red P or else from white P, which lies higher).", "Magnetism: no moments survive from a start with parallel spins.", "Band gap (BEEF-vdW): 1.57 eV, direct, at Γ."]}, "run_times": {"this_calculation": ["VASP, BEEF-vdW single point, 2 runs (3 atoms): 13 s (432 k-points) and 21 s (5×5×5 k-mesh, spin-polarised, light settings) on 16 vCPUs.", "The learned potential PET-OMat, finite-difference Hessian to precondition DFT's relaxation (3 atoms): 9 s on 4 vCPUs (AMD EPYC).", "VASP, BEEF-vdW relaxation (3 atoms, 5×5×5 k-mesh, 3 steps): 22 s on 16 vCPUs (AMD EPYC).", "VASP, BEEF-vdW single point with band energies (3 atoms, 6×6×6 k-mesh, bands at 56 k-points): 18 s on 16 vCPUs (AMD EPYC).", "Together these used 20 vCPU-minutes."]}}